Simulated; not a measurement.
{"formula": "Li4Ba3Bi4", "space_group": "Immm", "property": "orbital make-up of the electronic states", "method": {"name": "r²SCAN+rVV10, with Löwdin's projections of the states", "program": "our DFT code", "known_error": "In our tests on 61 crystals, our DFT code and VASP agreed within 0.05 eV on a centre and 1 point on a share nine times in ten, but another choice of orbitals often changes a share by 10 to 60% of itself, and typically moves a centre by 0.1 eV, or by 0.3 for an early metal's d and 0.7 for a metal's p."}, "notes": ["Our DFT code projects the states on free atoms' orbitals, made orthogonal by Löwdin's method, and our own script averages over energy, so counts and shares are approximate.", "A shell's centre is the mean energy of the middle 80% of its filled states, over all its element's atoms, and its marks are the means around their 10% and 90% points. Its count includes its share of the bonds, so a formally empty shell has one too.", "Energies are from the Fermi level, and states are counted down to −17 eV. A shell may have gaps between its marks, so its centre is a mean and needn't be a level. Weight in a distant band can pull a mark far out, and the centre too.", "Densities of states are of both spins, and are converged to about 5%, except beside narrow peaks and in dips. Those at the Fermi level are averaged over about 0.1 eV, so beside a steep edge they take in its tail.", "The rest of the states lies in shells that aren't named, such as most elements' outer s, or in no orbital, as between the atoms. Most metals' empty p shells aren't projected on, so their neighbours' counts and shares take in part of that weight.", "The empty d shell of Ba is projected on for the shares, and not for the counts.", "The d shell of Ba is wide enough to take in part of the neighbours' states, so its weight at the Fermi level can be too high.", "These states are calculated without spin–orbit coupling, which would split Ba 5p and Bi 6p."], "structure": {"cell": {"a": 5.087, "b": 7.79, "c": 16.713}, "sites": [["Li", "8l", 0, 0.3075, 0.3248], ["Ba", "2a", 0, 0, 0], ["Ba", "4j", 0.5, 0, 0.3688], ["Bi", "4h", 0, 0.1929, 0.5], ["Bi", "4i", 0, 0, 0.2137]], "relaxed_in": "r²SCAN+rVV10", "starting_structure": "a calculated one from the Materials Project"}, "values": {"filled_shells": {"Ba 5p": {"electrons_per_atom": 6.0, "centre_eV": -13.68, "lower_mark_eV": -13.9, "upper_mark_eV": -13.3}, "Bi 6s": {"electrons_per_atom": 1.8, "centre_eV": -10.05, "lower_mark_eV": -11.3, "upper_mark_eV": -9.3}, "Bi 6p": {"electrons_per_atom": 4.6, "centre_eV": -1.57, "lower_mark_eV": -2.8, "upper_mark_eV": -0.6}}, "states_at_the_fermi_level_per_eV_per_atom": 0.14, "mean_states_per_eV_per_atom_in_ranges_from_the_fermi_level": {"−1.5 to 0 eV": 0.68, "−0.3 to 0 eV": 0.21, "0 to 0.3 eV": 0.077, "0 to 1.5 eV": 0.12}, "shares_at_the_fermi_level_percent": {"Bi 6p": 71, "Ba 5d": 22, "Bi 6s": 2, "the rest": 5}, "states_at_the_fermi_level_per_eV_per_atom_of_its_element": {"Ba 5d": 0.11, "Bi 6s": 0.007, "Bi 6p": 0.27}}, "ground_state": {"method": "r²SCAN+rVV10", "program": "our DFT code", "energy_above_hull_meV_per_atom": 0, "magnetic_order": "none"}, "notes_on_the_results": {"notes": ["Within 1.5 eV of the Fermi level the density of states, per eV and atom and averaged over about 0.1 eV, is highest (1.26) at −1.00 eV. It stays above half of that from −1.63 to −0.73 eV, which reaches beyond those 1.5 eV. Within 1.5 eV of the Fermi level it is lowest (0.060) at +0.30 eV."]}, "run_times": {"this_property": ["Our DFT code, r²SCAN+rVV10 single point with density of states, 2 runs (11 atoms, 7×7×7 k-mesh, 14×14×14 k-mesh for the density of states): 60 to 62 s each on 16 vCPUs (AMD EPYC).", "Of these, the runs added for the analysis of the shells (methods run: r²SCAN+rVV10) used 16 vCPU-minutes.", "Of these, the runs added for the analysis of the Fermi level (methods run: r²SCAN+rVV10) used 17 vCPU-minutes.", "A calculation may also rest on runs that weren't added for it."]}}